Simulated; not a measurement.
{"formula": "LaPt4Bi", "space_group": "F-43m", "property": "relaxed structure and formation energy", "method": {"name": "r²SCAN", "program": "dft", "known_error": "On alloys and other crystals with few anions or none in our tests, it missed measured formation enthalpies by 0.05 eV per atom and volumes by 1.5% on average. Its competing phases and elements may have used any of our builds. Put on one zero, their energies agreed within 0.13 meV per atom in nine of ten, but about one magnetic run in fifty ended in another state."}, "notes": ["A learned potential took the relaxation's first steps, and DFT finished it. No distortion of lower symmetry was looked for, except any that an order of spins or orbitals brings, so the crystal may be unstable against one.", "The values with spin–orbit coupling rest on a further run, with no atom moved. All the others leave it out. In our tests on four compounds of Pb, formation energies lay 0.12 eV per atom below measured enthalpies on average without the coupling, and 0.03 below with it.", "The hull is built from a list of measured and predicted phases of these elements, in the same method. Most of those were relaxed by a learned potential and then loosely by DFT, which in a few left the potential's cell as it was.", "In our tests the cohesive energies of 22 transition metals missed by 0.4 eV per atom on average, and a compound carries its elements' errors in proportion.", "Without spin–orbit coupling, which lowers free atoms of Tl, Pb, Bi and Po, the cohesive energy is too high.", "The states at the Fermi level are averaged over about 0.1 eV.", "The formation energy is relative to double hcp La, fcc Pt and rhombohedral Bi.", "Our list of phases has no other structure of this formula, so none was compared."], "caution": "Some of these results are doubtful; see the notes after them.", "values": {"formation_energy_eV_per_atom": -0.7, "energy_above_hull_meV_per_atom": 94, "cohesive_energy_eV_per_atom": 5.52, "band_gap_eV": 0.0, "states_at_fermi_level_per_eV_per_atom": 0.39, "unenhanced_sommerfeld_coefficient_mJ_per_K2_per_mol_of_atoms": 0.93, "density_g_per_cm3": 15.96, "volume_Å3_per_atom": 19.56, "magnetic_order": "none", "formation_energy_with_spin_orbit_eV_per_atom": -0.643, "band_gap_with_spin_orbit_eV": 0.0, "states_at_fermi_level_with_spin_orbit_per_eV_per_atom": 0.57, "dimensions_of_bonding": 3, "is_polar": false, "nearest_neighbours_Å": {"Pt–Pt": 2.74, "La–Pt": 3.22, "Pt–Bi": 3.22}, "neighbours": {"La": "12 Pt at 3.22 Å and 4 Bi at 3.37 Å", "Pt": "6 Pt (3 at 2.74 and 3 at 2.75 Å), 3 Bi at 3.22 Å and 3 La at 3.22 Å [icosahedron]", "Bi": "12 Pt at 3.22 Å and 4 La at 3.37 Å"}, "lowest_mixture_of_other_formulas": [{"formula": "LaPt5", "space_group": "P6/mmm", "share_of_atoms": 0.667, "formation_energy_eV_per_atom": -0.83, "structure_is_from": "the Materials Project"}, {"formula": "PtBi2", "space_group": "Pbca", "share_of_atoms": 0.167, "formation_energy_eV_per_atom": -0.276, "structure_is_from": "the Materials Project"}, {"formula": "LaPtBi", "space_group": "F-43m", "share_of_atoms": 0.167, "formation_energy_eV_per_atom": -1.169, "structure_is_from": "the Materials Project"}], "energy_above_that_mixture_meV_per_atom": 94}, "structure": {"cell": {"a": 7.772}, "sites": [["La", "4a", 0, 0, 0], ["Pt", "16e", 0.6247, 0.6247, 0.6247], ["Bi", "4c", 0.25, 0.25, 0.25]], "relaxed_in": "r²SCAN", "before_relaxation": {"source": "a calculated one from the Alexandria database", "space_group": "F-43m", "cell": {"a": 7.819}, "sites": [["La", "4a", 0, 0, 0], ["Pt", "16e", 0.6249, 0.6249, 0.6249], ["Bi", "4c", 0.25, 0.25, 0.25]]}}, "notes_on_the_results": {"notes": ["No lower state came from starting with parallel spins.", "Spin–orbit coupling's change in the states at the Fermi level is so large that it may come from a sharp peak in the density of states, and is then unreliable."]}, "run_times": {"relaxation_and_ground_state": ["The learned potential PET-MAD, first guess at the structure, which DFT may not use (6 atoms): 12 s on 4 vCPUs (AMD EPYC).", "r²SCAN single point, 5 runs (6 atoms): from 10 s (7×7×7 k-mesh, light settings) to 13 s (9×9×9 k-mesh) on 4 vCPUs (Intel Xeon), summing to 58 s.", "r²SCAN relaxation (6 atoms, 7×7×7 k-mesh, 4 steps): 14 s on 4 vCPUs (Intel Xeon).", "r²SCAN single point with band energies (6 atoms, 7×7×7 k-mesh, bands at 72 k-points): 19 s on 4 vCPUs (Intel Xeon).", "r²SCAN single point with density of states (6 atoms, 6×6×6 k-mesh, 12×12×12 k-mesh for the density of states): 17 s on 4 vCPUs (Intel Xeon).", "r²SCAN+SOC single point with density of states (6 atoms, 6×6×6 k-mesh, 12×12×12 k-mesh for the density of states): 10 s on 16 vCPUs (AMD EPYC).", "Together these used 11 vCPU-minutes."]}}